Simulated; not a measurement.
{"formula": "Mg2FeRh3", "space_group": "P4/mmm", "property": "relaxed structure and formation energy", "method": {"name": "r²SCAN", "program": "dft", "known_error": "On magnetic metals in our tests, it missed measured formation enthalpies by 0.08 eV per atom and volumes by 2% on average. Its competing phases and elements may have used any of our builds. Put on one zero, their energies agreed within 0.13 meV per atom in nine of ten, but about one magnetic run in fifty ended in another state."}, "notes": ["A learned potential took the relaxation's first steps, and DFT finished it. No distortion of lower symmetry was looked for, except any that an order of spins or orbitals brings, so the crystal may be unstable against one.", "The hull is built from a list of measured and predicted phases of these elements, in the same method. Most of those were relaxed by a learned potential and then loosely by DFT, which in a few left the potential's cell as it was.", "In our tests the cohesive energies of 22 transition metals missed by 0.4 eV per atom on average, and a compound carries its elements' errors in proportion.", "The states at the Fermi level are averaged over about 0.1 eV.", "A label such as Rh1 counts that element's sites, in the structure's order.", "The formation energy is relative to hcp Mg, ferromagnetic bcc Fe and fcc Rh.", "Our list of phases has no other structure of this formula, so none was compared.", "r²SCAN puts the magnetic metals Cr, Fe and Co too low in energy beside many of their compounds, so one that has been made can seem unstable, most of all where that element is among its competing phases. In our tests, the formation energies of CoSb, Co₂P, Zr₂Co, HfCo₂, FeGe, FeSi and Cr₃Si lay about 0.1 to 0.2 eV per atom above measured ones, but those of Pt's alloys with Cr or Fe (CrPt₃, FePt, FePt₃ and Fe₃Pt) lay about as far below.", "r²SCAN can give a metal moments that are too large, or that the real one lacks, and can choose the wrong order."], "values": {"formation_energy_eV_per_atom": -0.427, "energy_above_hull_meV_per_atom": 1, "cohesive_energy_eV_per_atom": 4.5, "band_gap_eV": 0.0, "states_at_fermi_level_per_eV_per_atom": 0.29, "unenhanced_sommerfeld_coefficient_mJ_per_K2_per_mol_of_atoms": 0.69, "density_g_per_cm3": 8.02, "volume_Å3_per_atom": 14.26, "magnetic_order": "antiferromagnetic", "kind_of_order_is_decided_in_this_method": true, "net_moment_μB_per_formula_unit": 0.0, "dimensions_of_bonding": 3, "is_polar": false, "nearest_neighbours_Å": {"Fe–Rh": 2.58, "Mg–Rh": 2.65}, "neighbours": {"Mg": "8 Rh (4 at 2.65 and 4 at 2.70 Å), 1 Fe at 3.04 Å and 5 Mg (4 at 3.06 and 1 at 3.08 Å)", "Fe": "8 Rh at 2.58 Å, 2 Mg at 3.04 Å and 4 Fe at 3.06 Å", "Rh1": "8 Mg at 2.65 Å and 4 Rh at 3.06 Å", "Rh2": "4 Fe at 2.58 Å, 4 Mg at 2.70 Å and 5 Rh (1 at 2.84 and 4 at 3.06 Å)"}, "lowest_mixture_of_other_formulas": [{"formula": "MgFeRh2", "space_group": "P4/mmm", "share_of_atoms": 0.667, "formation_energy_eV_per_atom": -0.41, "structure_is_from": "OQMD"}, {"formula": "MgRh", "space_group": "Pm-3m", "share_of_atoms": 0.333, "formation_energy_eV_per_atom": -0.467, "structure_is_from": "the Materials Project"}], "energy_above_that_mixture_meV_per_atom": 1}, "structure": {"cell": {"a": 3.056, "c": 9.166}, "sites": [["Mg", "2g", 0, 0, 0.3322], ["Fe", "1a", 0, 0, 0], ["Rh", "1d", 0.5, 0.5, 0.5], ["Rh", "2h", 0.5, 0.5, 0.1548]], "relaxed_in": "r²SCAN", "before_relaxation": {"source": "a calculated one from the Alexandria database", "space_group": "P4/mmm", "cell": {"a": 3.079, "c": 9.237}, "sites": [["Mg", "2g", 0, 0, 0.3321], ["Fe", "1a", 0, 0, 0], ["Rh", "1d", 0.5, 0.5, 0.5], ["Rh", "2h", 0.5, 0.5, 0.1545]]}}, "notes_on_the_results": {"notes": ["The relaxed crystal is itself among the listed phases, one from Alexandria.", "Its electrons could fill whole bands, but these overlap the next by at least 1.83 eV."]}, "run_times": {"relaxation_and_ground_state": ["The learned potential PET-OMat, first guess at the structure, which DFT may not use (6 atoms): 8 s on 4 vCPUs (AMD EPYC).", "r²SCAN single point, 13 runs: from 7 s (6 atoms, 486 k-points, light settings) to 20 s (6 atoms, 768 k-points, spin-polarised, light settings) on 4 vCPUs (AMD EPYC), summing to 3.0 min.", "r²SCAN single point, 4 runs (spin-polarised): from 10 s (12 atoms, 300 k-points, light settings) to 27 s (24 atoms, 192 k-points, light settings) on 16 vCPUs (AMD EPYC), summing to 65 s.", "r²SCAN relaxation, 3 runs (spin-polarised, 5 steps): from 9 s (6 atoms, 432 k-points) to 21 s (12 atoms, 512 k-points) on 16 vCPUs (AMD EPYC), summing to 45 s.", "r²SCAN single point with band energies (12 atoms, 512 k-points, bands at 162 k-points, spin-polarised): 27 s on 16 vCPUs (AMD EPYC).", "Together these used 49 vCPU-minutes."]}}